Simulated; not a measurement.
{"material": "Pb(111) on AlF₃(11−20) (rhombohedral trifluoride structure)", "family": "metal films on oxides and halides", "design": {"metal": "Pb(111)", "substrate": "AlF3(11-20)"}, "interface": "Pb(111) on AlF₃(11−20) (rhombohedral trifluoride structure)", "metal_structure": "fcc", "model": "A clean film on a clean face, at 0 K. It is strained to a common cell with at least six of its atoms to a layer, and never to a smaller one or a multiple of that, even where the two lattices match, so it usually meets the face at many different sites. The work of adhesion is the work to part them, or twice the metal's surface energy if that is less. The contact angle follows from it by the Young–Dupré equation.", "method": "r²SCAN+rVV10 with PAW at 450 eV, in the DFT code. The learned potential PET-MAD searched for the face's reconstruction and the film's placing, and DFT relaxed the lowest that it found, with the ceramic's lower half held and the film's outer layers rigid. There is no dipole correction. Each material's crystal and surface energy, and an insulator's band edges, were calculated once beforehand, and aren't among this design's timed runs.", "check_against_measurements": {"summary": "The work of adhesion was compared with published wetting, mostly read at second hand (Harding 1970, Ogino 1973, Li 1992, Gladkikh 2015, and others). Nearly all is of liquid drops, whose works were divided by 0.78, the median ratio of the liquids' measured tensions to the calculated surface energies. On 46 pairs, changes were 0.73 J/m² off, against 0.84 for predicting none, but changes of substrate alone were no better than predicting none, and Fe, Co and Ni on silica came out about 1 J/m² too low. So the least change is supported only for a change of metal. A single contact angle, fitted to all pairs, does better, at 0.60. Pairs that reacted in the laboratory were left out, though some are allowed here, such as Ti on MgO. The angle was not scored, and the height and the barrier are unchecked. Three pairs that were found later, on Y₂O₃ and BaTiO₃, were missed by 0.4 to 0.6 J/m², and leave those figures nearly as they are. Only 16 of the listed crystals were compared, so the rest are unchecked, as are films of Sb, Bi and compounds.", "properties": {"work of adhesion": {"bar": "missed, with an error in a change of 0.73 J/m² where at most 0.45 was allowed, and 73% of signs right where 80% were needed", "least_change_taken_as_resolved": "0.8 J/m²"}}, "failed": {"a work of adhesion's change between two substrates": "an error in a change of 0.68 J/m², against a bar of 0.45 and 0.60 for predicting no change"}}, "warnings": ["A barrier below about 1 eV may be no barrier at all, since r²SCAN's Fermi level stops near its own conduction edge, which lies up to 0.8 eV below HSE06's."], "work_of_adhesion_J_per_m2": 0.2, "work_to_part_J_per_m2": 0.2, "work_to_part_before_sides_relax_J_per_m2": 0.21, "work_to_part_by_PET_MAD_J_per_m2": 0.28, "given_back_as_sides_relax_J_per_m2": {"film": 0.0, "ceramic": 0.01}, "contact_angle_degrees": 124, "metal_surface_energy_J_per_m2": 0.47, "ceramic_surface_energy_mean_of_both_faces_J_per_m2": 1.27, "first_layer_above_highest_ceramic_atom_angstrom": 2.94, "first_layer_to_nearest_ceramic_atom": {"Pb–F": {"least_angstrom": 3.06, "mean_angstrom": 3.46, "film_atoms": 10, "film_atoms_near_the_least": 5, "near_means_within_angstrom": 0.35}, "Pb–Al": {"least_angstrom": 4.3, "mean_angstrom": 4.59, "film_atoms": 10, "film_atoms_near_the_least": 8, "near_means_within_angstrom": 0.35}}, "in_the_top_angstrom_of_a_cell_of_the_bare_face": "3 F", "area_angstrom2": 103.9, "film_principal_strains": [0.0182, -0.04], "angle_as_laid_between_film_shortest_in_plane_bond_and_face_shortest_repeat_degrees": 24.2, "k_mesh": [4, 2, 1], "electron_barrier_with_HSE06_edges_eV": 0.87, "ceramic_HSE06_gap_on_its_mesh_eV": 10.71, "barrier_range_over_the_middle_atoms_eV": 0.22, "barrier_definition": "The bulk's HSE06 conduction edge, lined up on the electrostatic potential at the slab's middle atoms, less the slab's r²SCAN+rVV10 Fermi level. The range is the span of those atoms' line-ups. That span is between single sites of a thin, relaxed slab, and isn't the mean's error. In 173 test designs the innermost atoms alone moved the mean by at most about 0.25 eV.", "bulk_HSE06_and_r2SCAN_edges_seconds_on_16_CPUs": 45, "crystals": ["AlF₃ is indexed in R-3c, with a = 4.802 Å, c = 12.491 Å, as DFT relaxed it. It started from the Crystallography Open Database's entry 1000467, which PET-MAD relaxed first."], "structure_relaxed_by_PET_MAD": {"cell_angstrom": [[-6.934, 0.0, 0.0], [-0.851, -14.982, 0.0], [0.0, 0.0, 32.592]], "elements": ["F", "F", "F", "F", "F", "F", "F", "F", "F", "Al", "Al", "Al", "Al", "Al", "Al", "F", "F", "F", "F", "F", "F", "F", "F", "F", "F", "F", "F", "F", "F", "F", "F", "F", "F", "Al", "Al", "Al", "Al", "Al", "Al", "F", "F", "F", "F", "F", "F", "F", "F", "F", "F", "F", "F", "F", "F", "F", "F", "F", "F", "Al", "Al", "Al", "Al", "Al", "Al", "F", "F", "F", "F", "F", "F", "F", "F", "F", "F", "F", "F", "F", "F", "F", "F", "F", "F", "Al", "Al", "Al", "Al", "Al", "Al", "F", "F", "F", "F", "F", "F", "F", "F", "F", "Pb", "Pb", "Pb", "Pb", "Pb", "Pb", "Pb", "Pb", "Pb", "Pb", "Pb", "Pb", "Pb", "Pb", "Pb", "Pb", "Pb", "Pb", "Pb", "Pb", "Pb", "Pb", "Pb", "Pb", "Pb", "Pb", "Pb", "Pb", "Pb", "Pb", "Pb", "Pb", "Pb", "Pb", "Pb", "Pb", "Pb", "Pb", "Pb", "Pb"], "positions_angstrom": [[-4.504, -9.116, 5.5], [-4.22, -4.122, 5.5], [-4.787, -14.11, 5.5], [-6.75, -5.866, 5.5], [-6.466, -0.872, 5.5], [-7.034, -10.86, 5.5], [-2.302, -9.988, 6.392], [-2.018, -4.994, 6.392], [-2.585, -14.982, 6.392], [-7.488, -10.045, 6.85], [-7.205, -5.051, 6.85], [-6.921, -0.057, 6.85], [-4.048, -9.931, 6.85], [-3.765, -4.937, 6.85], [-4.332, -14.925, 6.85], [-5.768, -9.989, 7.476], [-5.485, -4.994, 7.476], [-5.201, -0.0, 7.476], [-0.776, -8.458, 7.646], [-0.492, -3.464, 7.646], [-1.06, -13.452, 7.646], [-3.543, -6.525, 7.646], [-3.259, -1.53, 7.646], [-3.827, -11.519, 7.646], [-0.717, -6.025, 8.249], [-0.434, -1.031, 8.249], [-1.001, -11.019, 8.249], [-3.602, -8.957, 8.248], [-3.318, -3.963, 8.248], [-3.886, -13.951, 8.248], [-5.626, -7.491, 8.707], [-5.343, -2.497, 8.707], [-5.91, -12.485, 8.707], [-3.899, -7.464, 9.167], [-3.616, -2.469, 9.167], [-4.183, -12.458, 9.167], [-7.353, -7.519, 9.167], [-7.069, -2.525, 9.167], [-7.637, -12.513, 9.167], [-2.159, -7.491, 9.636], [-1.876, -2.497, 9.636], [-2.443, -12.486, 9.636], [-7.094, -8.992, 10.129], [-6.81, -3.998, 10.129], [-7.378, -13.987, 10.129], [-4.158, -5.99, 10.129], [-3.874, -0.996, 10.129], [-4.442, -10.984, 10.129], [-4.284, -8.443, 10.67], [-3.997, -3.451, 10.672], [-4.566, -13.441, 10.67], [-6.971, -6.539, 10.67], [-6.69, -1.542, 10.67], [-7.259, -11.532, 10.671], [-2.298, -9.976, 11.133], [-2.019, -5.0, 11.133], [-1.732, 0.005, 11.144], [-7.489, -10.012, 11.551], [-7.209, -5.02, 11.548], [-6.922, -0.026, 11.554], [-4.043, -9.961, 11.546], [-3.763, -4.969, 11.55], [-4.328, -14.956, 11.553], [-5.766, -9.995, 12.052], [-5.486, -4.991, 12.053], [-6.051, -14.985, 12.055], [-0.846, -8.522, 12.52], [-0.582, -3.521, 12.497], [-1.128, -13.519, 12.528], [-3.468, -6.46, 12.518], [-3.178, -1.463, 12.524], [-3.728, -11.46, 12.493], [-0.634, -5.919, 13.137], [-0.345, -0.938, 13.142], [-0.92, -10.918, 13.138], [-3.687, -9.061, 13.133], [-3.397, -4.061, 13.134], [-3.972, -14.042, 13.137], [-5.626, -7.492, 13.301], [-5.34, -2.494, 13.299], [-5.905, -12.488, 13.302], [-3.9, -7.469, 13.876], [-3.614, -2.472, 13.88], [-4.176, -12.436, 13.863], [-7.35, -7.509, 13.876], [-7.067, -2.543, 13.864], [-7.63, -12.505, 13.882], [-2.16, -7.497, 14.362], [-1.87, -2.493, 14.379], [-2.442, -12.505, 14.376], [-4.334, -6.807, 15.345], [-4.064, -1.831, 15.354], [-4.6, -11.648, 15.275], [-6.912, -8.135, 15.359], [-6.632, -3.3, 15.29], [-7.176, -13.102, 15.372], [-11.168, -18.008, 18.32], [-7.694, -18.005, 18.275], [-5.769, -21.014, 18.265], [-9.242, -20.999, 18.353], [-7.339, -23.992, 18.281], [-5.432, -26.994, 18.269], [-10.802, -24.005, 18.349], [-8.891, -26.997, 18.316], [-6.138, -15.011, 18.328], [-9.605, -15.009, 18.343], [-11.359, -16.015, 21.1], [-7.888, -16.012, 21.108], [-5.978, -19.012, 21.099], [-9.442, -19.008, 21.104], [-7.53, -22.005, 21.101], [-5.621, -25.009, 21.097], [-11.009, -22.001, 21.105], [-9.088, -25.001, 21.101], [-7.187, -27.993, 21.107], [-10.651, -27.994, 21.108], [-4.789, -14.014, 24.231], [-8.256, -14.014, 24.231], [-6.346, -17.01, 24.231], [-9.813, -17.01, 24.231], [-7.903, -20.007, 24.231], [-5.993, -23.003, 24.231], [-11.37, -20.007, 24.231], [-9.46, -23.003, 24.231], [-7.55, -26.0, 24.231], [-11.017, -26.0, 24.231], [-11.488, -18.009, 27.092], [-8.021, -18.009, 27.092], [-6.111, -21.005, 27.092], [-9.578, -21.005, 27.092], [-7.668, -24.002, 27.092], [-5.758, -26.998, 27.092], [-11.135, -24.002, 27.092], [-9.225, -26.998, 27.092], [-6.464, -15.012, 27.092], [-9.931, -15.012, 27.092]]}, "structure_relaxed_by_DFT": {"cell_angstrom": [[-6.934, 0.0, 0.0], [-0.851, -14.982, 0.0], [0.0, 0.0, 32.592]], "elements": ["F", "F", "F", "F", "F", "F", "F", "F", "F", "Al", "Al", "Al", "Al", "Al", "Al", "F", "F", "F", "F", "F", "F", "F", "F", "F", "F", "F", "F", "F", "F", "F", "F", "F", "F", "Al", "Al", "Al", "Al", "Al", "Al", "F", "F", "F", "F", "F", "F", "F", "F", "F", "F", "F", "F", "F", "F", "F", "F", "F", "F", "Al", "Al", "Al", "Al", "Al", "Al", "F", "F", "F", "F", "F", "F", "F", "F", "F", "F", "F", "F", "F", "F", "F", "F", "F", "F", "Al", "Al", "Al", "Al", "Al", "Al", "F", "F", "F", "F", "F", "F", "F", "F", "F", "Pb", "Pb", "Pb", "Pb", "Pb", "Pb", "Pb", "Pb", "Pb", "Pb", "Pb", "Pb", "Pb", "Pb", "Pb", "Pb", "Pb", "Pb", "Pb", "Pb", "Pb", "Pb", "Pb", "Pb", "Pb", "Pb", "Pb", "Pb", "Pb", "Pb", "Pb", "Pb", "Pb", "Pb", "Pb", "Pb", "Pb", "Pb", "Pb", "Pb"], "positions_angstrom": [[-4.504, -9.116, 5.5], [-4.22, -4.122, 5.5], [-4.787, -14.11, 5.5], [-6.75, -5.866, 5.5], [-6.466, -0.872, 5.5], [-7.034, -10.86, 5.5], [-2.302, -9.988, 6.392], [-2.018, -4.994, 6.392], [-2.585, -14.982, 6.392], [-7.488, -10.045, 6.85], [-7.205, -5.051, 6.85], [-6.921, -0.057, 6.85], [-4.048, -9.931, 6.85], [-3.765, -4.937, 6.85], [-4.332, -14.925, 6.85], [-5.768, -9.989, 7.476], [-5.485, -4.994, 7.476], [-5.201, -0.0, 7.476], [-0.776, -8.458, 7.646], [-0.492, -3.464, 7.646], [-1.06, -13.452, 7.646], [-3.543, -6.525, 7.646], [-3.259, -1.53, 7.646], [-3.827, -11.519, 7.646], [-0.717, -6.025, 8.249], [-0.434, -1.031, 8.249], [-1.001, -11.019, 8.249], [-3.602, -8.957, 8.248], [-3.318, -3.963, 8.248], [-3.886, -13.951, 8.248], [-5.626, -7.491, 8.707], [-5.343, -2.497, 8.707], [-5.91, -12.485, 8.707], [-3.899, -7.464, 9.167], [-3.616, -2.469, 9.167], [-4.183, -12.458, 9.167], [-7.353, -7.519, 9.167], [-7.069, -2.525, 9.167], [-7.637, -12.513, 9.167], [-2.159, -7.491, 9.636], [-1.876, -2.497, 9.636], [-2.443, -12.486, 9.636], [-7.094, -8.992, 10.129], [-6.81, -3.998, 10.129], [-7.378, -13.987, 10.129], [-4.158, -5.99, 10.129], [-3.874, -0.996, 10.129], [-4.442, -10.984, 10.129], [-4.28, -8.462, 10.634], [-3.995, -3.468, 10.635], [-4.563, -13.457, 10.634], [-6.973, -6.521, 10.635], [-6.689, -1.525, 10.634], [-7.258, -11.515, 10.636], [-2.299, -9.984, 11.102], [-2.018, -4.995, 11.101], [-1.732, 0.002, 11.104], [-7.496, -10.02, 11.579], [-7.214, -5.026, 11.576], [-6.929, -0.032, 11.58], [-4.036, -9.956, 11.576], [-3.754, -4.961, 11.579], [-4.321, -14.95, 11.579], [-5.766, -9.99, 12.031], [-5.485, -4.992, 12.031], [-6.05, -14.983, 12.032], [-0.863, -8.521, 12.491], [-0.587, -3.523, 12.479], [-1.148, -13.517, 12.497], [-3.451, -6.46, 12.489], [-3.163, -1.465, 12.492], [-3.727, -11.458, 12.479], [-0.637, -5.961, 13.099], [-0.352, -0.973, 13.101], [-0.919, -10.958, 13.103], [-3.68, -9.018, 13.098], [-3.396, -4.02, 13.1], [-3.963, -14.008, 13.1], [-5.624, -7.489, 13.279], [-5.339, -2.493, 13.279], [-5.908, -12.486, 13.28], [-3.899, -7.427, 13.891], [-3.614, -2.428, 13.896], [-4.183, -12.411, 13.886], [-7.35, -7.551, 13.89], [-7.065, -2.569, 13.884], [-7.632, -12.549, 13.897], [-2.158, -7.492, 14.37], [-1.87, -2.498, 14.377], [-2.443, -12.485, 14.377], [-4.353, -6.512, 15.185], [-4.072, -1.505, 15.187], [-4.637, -11.459, 15.156], [-6.889, -8.455, 15.192], [-6.604, -3.516, 15.159], [-7.168, -13.454, 15.201], [-11.213, -18.101, 18.134], [-7.748, -18.07, 18.17], [-5.88, -21.063, 18.159], [-9.299, -21.08, 18.129], [-7.367, -24.097, 18.154], [-5.488, -27.085, 18.164], [-10.875, -24.064, 18.128], [-8.972, -27.045, 18.146], [-6.205, -15.084, 18.112], [-9.651, -15.083, 18.106], [-11.426, -16.078, 20.879], [-7.972, -16.071, 20.91], [-6.047, -19.073, 20.949], [-9.538, -19.079, 20.907], [-7.624, -22.058, 20.932], [-5.702, -25.058, 20.946], [-11.071, -22.088, 20.898], [-9.165, -25.084, 20.903], [-7.247, -28.074, 20.919], [-10.732, -28.069, 20.914], [-4.757, -13.971, 23.884], [-8.224, -13.971, 23.884], [-6.314, -16.967, 23.884], [-9.781, -16.967, 23.884], [-7.871, -19.964, 23.884], [-5.961, -22.96, 23.884], [-11.338, -19.964, 23.884], [-9.428, -22.96, 23.884], [-7.518, -25.957, 23.884], [-10.985, -25.957, 23.884], [-11.456, -17.966, 26.744], [-7.989, -17.966, 26.744], [-6.079, -20.962, 26.744], [-9.546, -20.962, 26.744], [-7.636, -23.959, 26.744], [-5.726, -26.956, 26.744], [-11.103, -23.959, 26.744], [-9.193, -26.956, 26.744], [-6.432, -14.97, 26.744], [-9.899, -14.97, 26.744]]}, "run_times": ["search of a film's placings with PET-MAD (136 atoms): 108 s on 16 vCPUs (AMD EPYC).", "r²SCAN+rVV10 relaxation of a slab, 5 runs (40 to 136 atoms): 49 to 856 s each on 16 vCPUs (AMD EPYC, Intel Xeon).", "r²SCAN+rVV10 levels of a slab (136 atoms): 69 s on 16 vCPUs (AMD EPYC)."]}